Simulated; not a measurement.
{"material": "amorphous SiO₂/largely crystalline HfO₂ with an oxide layer of 75% Tl and 25% La", "family": "dipole layers between amorphous silica and largely crystalline hafnia", "design": {"dopant": "Tl", "codopant": "La", "share": 25}, "added_cations_1e14_per_cm2": {"La": 1.81, "Tl": 5.44}, "method": "Learned potentials made this structure. NEP89 quenched the two films, and PET-MAD relaxed them, and then, with every mass set to 25 u, melted the middle of the stack at 5000 K, held it at 3200 K for 4.5 ps, cooled it to 1400 K in 9 ps and then to 100 K, and relaxed it. r²SCAN at 500 eV (PAW, Γ point, dipole correction) then relaxed it for up to 12 steps, towards 0.12 eV/Å. Atoms tagged 0 stayed where the potentials put them, and those tagged 2 moved as one body. The undoped stacks' and crystalline oxides' values were calculated beforehand in the DFT code, with the same PAW files. A threshold shift is the vacuum step of a blank, which is the same stack with a layer of HfO₂, less this stack's.", "check_against_measurements": "This method missed its check: for six elements, differences between mean shifts were 0.32 V off, where 0.25 was allowed and predicting no change gives 0.44. That supports a large change's direction, and not its size. The other quantities are unchecked. No measured shift was compared for Tl.", "limits": "There is no silicon channel, gate metal or fixed charge, and the layer was put at the interface by hand. The potentials have no explicit long-range electrostatics. PET-MAD's energies favour large dipoles more than r²SCAN's do, so it probably exaggerates differences between layers. The slab's free faces can set its gap. The melt's height is fixed by an assumed volume for each oxide, which the added thickness mostly repeats.", "note": "This is one small glass. Its step scatters from glass to glass by 0.6 to 1.2 V, depending on the layer, so only the mean of many is a prediction. A state's shares are as the DFT code divides it among the atoms, and another division would give other shares.", "zero_of_the_shifts": "The blank only adds HfO₂ to HfO₂, which should shift nothing, yet its vacuum step lies 0.26 ± 0.05 V from that of the stack with no layer, for an unknown cause. So the zero of these shifts is unsure by about that much, and those from the blank were mostly more negative than the measured ones.", "threshold_shift_of_all_cells_V": {"mean": -1.09, "standard_error": 0.087, "cells": 125, "mean_from_the_stack_with_no_layer": -0.82}, "r2SCAN": {"vacuum_step_hafnia_less_silica_eV": 0.194, "slab_gap_eV": 3.12, "highest_filled_state_shares": {"O": 0.59, "Si": 0.01, "Hf": 0.02, "La": 0.02, "Tl": 0.36}, "lowest_empty_state_shares": {"O": 0.54, "Si": 0.34, "Hf": 0.01, "La": 0.01, "Tl": 0.11}, "threshold_shift_V": -1.739, "largest_force_left_eV_per_angstrom": 0.083, "dopants": {"La": {"effective_coordination_number": 4.87, "oxygen_bond_angstrom": 2.364, "share_of_its_oxygens_on_Si": 0.33, "share_of_its_oxygens_on_Hf": 0.56}, "Tl": {"effective_coordination_number": 3.96, "oxygen_bond_angstrom": 2.67, "share_of_its_oxygens_on_Si": 0.42, "share_of_its_oxygens_on_Hf": 0.74}}, "Si_O_Si_bridges": 43, "oxygens_on_one_Si": 9, "O_O_bonds": 0}, "structure_from_the_learned_potentials": {"cell_angstrom": [10.5, 10.5, 29.0], "elements": "O Si Si Si O O O Si O O O O O O O Si O O Si Si O O Si O O Si O O Si O Si O Si O Si O O O Si O O O O O Si Si O O O Si O O O O Si O O Si O O O O O Si O Si O Si Si Si O O O O O Hf O Hf O O Hf Hf Hf Hf Hf O O O Hf O O O O Hf O Hf O O O O O O O O O O O O O Hf O Hf Hf O Hf Hf O O O O Hf Hf O O O Hf O O Hf O Hf Hf Hf O O O Hf O O O O Hf O O La Tl La Tl O O O Tl Tl O Tl O O Tl", "tags": "11101010011010101100010010001110100001111110111101101010100001010011101011112111111121212122222122121222122212212221111121112221112222112212212111111111111111", "positions_angstrom": [[1.88, 7.569, 14.608], [5.628, 9.678, 9.948], [1.646, 7.477, 13.05], [6.634, 8.382, 7.435], [6.08, 2.186, 12.77], [3.826, 2.789, 8.75], [4.533, 0.147, 9.218], [9.465, 2.589, 8.202], [0.504, 2.255, 7.738], [8.79, 8.738, 11.438], [0.598, 8.791, 12.773], [0.215, 10.23, 7.696], [5.316, 7.209, 13.02], [9.564, 5.928, 6.015], [4.83, 8.438, 10.59], [0.152, 10.073, 6.06], [0.236, 3.652, 11.407], [6.871, 4.289, 11.42], [8.408, 1.641, 5.766], [4.251, 2.934, 7.21], [5.741, 6.997, 7.436], [4.454, 0.224, 13.344], [5.97, 5.375, 7.357], [7.142, 5.053, 6.294], [7.232, 6.714, 10.51], [5.689, 0.572, 6.028], [8.088, 7.968, 6.891], [10.138, 7.206, 8.325], [3.494, 3.369, 16.805], [0.942, 5.976, 12.701], [6.289, 5.365, 10.356], [8.391, 1.663, 7.4], [3.569, 1.413, 9.652], [6.766, 9.087, 8.877], [2.854, 0.858, 6.073], [1.548, 0.157, 5.401], [4.211, 0.313, 5.358], [1.879, 1.126, 9.797], [0.311, 7.164, 9.74], [7.089, 4.121, 14.199], [4.793, 5.864, 10.785], [10.181, 0.618, 11.576], [1.347, 5.916, 10.057], [4.683, 4.481, 6.91], [10.265, 9.45, 11.519], [4.496, 7.266, 11.652], [6.181, 0.097, 11.18], [3.521, 4.789, 17.638], [3.076, 2.492, 6.148], [7.148, 3.387, 12.763], [9.725, 6.345, 10.802], [6.43, 4.784, 8.793], [0.551, 8.685, 10.252], [9.149, 4.119, 7.806], [8.379, 7.143, 11.566], [2.651, 0.53, 7.684], [2.903, 7.475, 12.029], [9.586, 7.378, 6.792], [9.504, 0.503, 5.367], [8.792, 3.213, 5.367], [6.974, 1.133, 5.177], [4.042, 1.73, 11.173], [6.045, 9.573, 6.522], [5.161, 0.994, 12.154], [5.433, 1.809, 7.064], [8.686, 4.574, 6.312], [4.856, 3.218, 15.953], [9.722, 2.247, 11.33], [0.503, 5.252, 11.337], [1.196, 0.878, 8.317], [9.278, 2.28, 9.779], [10.424, 8.464, 5.895], [6.778, 0.18, 18.064], [3.524, 10.416, 17.949], [0.014, 2.445, 18.182], [8.432, 6.599, 18.149], [10.268, 1.163, 22.008], [3.155, 3.861, 19.727], [5.064, 10.202, 20.007], [6.833, 5.171, 18.289], [5.037, 1.09, 18.614], [10.461, 3.711, 19.726], [6.752, 4.102, 16.378], [6.863, 9.163, 19.624], [6.768, 4.942, 23.396], [9.913, 8.002, 17.889], [5.02, 8.894, 23.761], [4.872, 5.028, 19.835], [5.02, 7.526, 22.29], [1.633, 2.513, 20.266], [3.264, 3.692, 21.811], [6.768, 6.41, 22.002], [10.272, 3.691, 21.814], [10.268, 4.941, 23.399], [3.266, 1.162, 22.005], [8.623, 1.411, 18.11], [5.015, 3.645, 23.761], [1.521, 8.891, 23.762], [9.329, 5.21, 19.155], [10.267, 6.41, 22.006], [8.704, 10.304, 19.617], [1.52, 3.644, 23.773], [1.517, 0.834, 23.823], [8.518, 0.837, 23.822], [6.308, 2.726, 18.069], [8.515, 6.089, 23.82], [6.775, 3.69, 21.813], [5.019, 0.835, 23.815], [5.016, 7.72, 20.075], [5.019, 2.276, 22.29], [6.776, 8.939, 21.807], [10.29, 8.99, 19.647], [1.518, 7.526, 22.288], [1.517, 6.087, 23.82], [8.519, 7.528, 22.288], [1.509, 1.008, 17.529], [6.692, 7.796, 18.075], [9.977, 0.292, 17.135], [3.372, 2.402, 18.183], [1.526, 7.902, 20.181], [10.268, 10.188, 23.394], [3.246, 8.979, 19.543], [8.371, 6.575, 13.009], [5.02, 2.46, 20.209], [3.27, 6.411, 22.006], [6.771, 10.191, 23.392], [10.27, 8.94, 21.806], [8.249, 2.712, 16.515], [6.586, 3.796, 19.733], [8.452, 7.744, 20.115], [1.518, 2.278, 22.297], [8.52, 2.28, 22.295], [3.267, 10.187, 23.392], [8.523, 3.645, 23.772], [3.405, 7.63, 18.037], [8.437, 2.653, 19.963], [3.267, 4.94, 23.397], [6.772, 1.162, 22.003], [8.294, 5.762, 16.283], [5.02, 6.088, 23.823], [8.522, 8.894, 23.764], [5.019, 6.435, 18.288], [3.268, 8.939, 21.805], [1.55, 4.961, 19.503], [10.402, 8.963, 15.69], [3.898, 5.346, 14.377], [6.969, 7.197, 14.753], [10.038, 3.979, 15.287], [1.328, 10.205, 19.108], [5.514, 5.951, 16.235], [8.302, 9.002, 15.029], [6.838, 0.488, 15.142], [1.431, 6.191, 17.395], [1.743, 10.477, 15.846], [3.835, 9.116, 15.603], [8.619, 2.628, 12.439], [2.149, 2.824, 16.111], [2.307, 1.492, 13.825]]}, "structure_after_r2SCAN": {"cell_angstrom": [10.5, 10.5, 29.0], "elements": "O Si Si Si O O O Si O O O O O O O Si O O Si Si O O Si O O Si O O Si O Si O Si O Si O O O Si O O O O O Si Si O O O Si O O O O Si O O Si O O O O O Si O Si O Si Si Si O O O O O Hf O Hf O O Hf Hf Hf Hf Hf O O O Hf O O O O Hf O Hf O O O O O O O O O O O O O Hf O Hf Hf O Hf Hf O O O O Hf Hf O O O Hf O O Hf O Hf Hf Hf O O O Hf O O O O Hf O O La Tl La Tl O O O Tl Tl O Tl O O Tl", "tags": "11101010011010101100010010001110100001111110111101101010100001010011101011112111111121212122222122121222122212212221111121112221112222112212212111111111111111", "positions_angstrom": [[2.045, 7.364, 14.543], [5.626, 9.65, 9.948], [1.794, 7.311, 12.993], [6.634, 8.382, 7.435], [6.152, 2.146, 12.697], [3.826, 2.789, 8.75], [4.507, 0.109, 9.224], [9.465, 2.589, 8.202], [0.504, 2.255, 7.738], [8.944, 8.622, 11.37], [0.749, 8.638, 12.717], [0.215, 10.23, 7.696], [5.516, 7.179, 12.978], [9.564, 5.928, 6.015], [4.89, 8.362, 10.549], [0.152, 10.073, 6.06], [0.346, 3.537, 11.305], [7.031, 4.196, 11.346], [8.408, 1.641, 5.766], [4.251, 2.934, 7.21], [5.741, 6.997, 7.436], [4.435, 0.206, 13.282], [5.97, 5.375, 7.357], [7.142, 5.053, 6.294], [7.353, 6.649, 10.461], [5.689, 0.572, 6.028], [8.088, 7.968, 6.891], [10.138, 7.206, 8.325], [3.853, 3.044, 16.635], [1.096, 5.831, 12.594], [6.399, 5.31, 10.36], [8.391, 1.663, 7.4], [3.581, 1.408, 9.657], [6.766, 9.087, 8.877], [2.854, 0.858, 6.073], [1.548, 0.157, 5.401], [4.211, 0.313, 5.358], [1.891, 1.134, 9.787], [0.42, 7.07, 9.68], [7.309, 3.994, 14.094], [4.915, 5.786, 10.811], [10.305, 0.483, 11.483], [1.442, 5.802, 9.93], [4.683, 4.481, 6.91], [10.421, 9.322, 11.47], [4.639, 7.202, 11.651], [6.19, 0.06, 11.165], [3.899, 4.444, 17.496], [3.076, 2.492, 6.148], [7.299, 3.262, 12.671], [9.849, 6.235, 10.734], [6.43, 4.784, 8.793], [0.725, 8.573, 10.203], [9.149, 4.119, 7.806], [8.517, 7.038, 11.511], [2.651, 0.53, 7.684], [3.045, 7.366, 11.987], [9.586, 7.378, 6.792], [9.504, 0.503, 5.367], [8.792, 3.213, 5.367], [6.974, 1.133, 5.177], [4.088, 1.746, 11.149], [6.045, 9.573, 6.522], [5.188, 0.979, 12.13], [5.433, 1.809, 7.064], [8.686, 4.574, 6.312], [5.213, 2.904, 15.783], [9.855, 2.118, 11.276], [0.63, 5.129, 11.236], [1.196, 0.878, 8.317], [9.32, 2.191, 9.753], [10.424, 8.464, 5.895], [7.137, -0.176, 17.853], [3.854, 10.078, 17.788], [0.343, 2.162, 17.948], [8.794, 6.25, 17.99], [10.636, 0.758, 21.804], [3.52, 3.491, 19.544], [5.433, 9.833, 19.805], [7.184, 4.834, 18.124], [5.398, 0.721, 18.42], [10.832, 3.366, 19.539], [7.086, 3.785, 16.22], [7.221, 8.8, 19.43], [7.136, 4.537, 23.192], [10.282, 7.64, 17.708], [5.387, 8.489, 23.557], [5.238, 4.656, 19.685], [5.387, 7.121, 22.086], [2.002, 2.111, 20.028], [3.631, 3.286, 21.606], [7.135, 6.005, 21.798], [10.639, 3.286, 21.609], [10.635, 4.535, 23.195], [3.633, 0.757, 21.801], [8.934, 1.087, 17.958], [5.382, 3.24, 23.557], [1.888, 8.486, 23.558], [9.658, 4.829, 18.977], [10.634, 6.005, 21.802], [9.036, 9.943, 19.445], [1.887, 3.239, 23.569], [1.884, 0.428, 23.619], [8.885, 0.432, 23.618], [6.692, 2.37, 17.889], [8.882, 5.684, 23.616], [7.142, 3.284, 21.609], [5.386, 0.43, 23.611], [5.389, 7.346, 19.883], [5.386, 1.871, 22.085], [7.143, 8.534, 21.603], [10.647, 8.636, 19.468], [1.885, 7.12, 22.084], [1.884, 5.682, 23.616], [8.886, 7.122, 22.084], [1.839, 0.705, 17.427], [7.048, 7.448, 17.869], [10.318, -0.045, 17.062], [3.738, 2.048, 17.976], [1.88, 7.529, 19.969], [10.635, 9.782, 23.189], [3.584, 8.616, 19.353], [8.547, 6.419, 12.928], [5.387, 2.081, 20.006], [3.637, 6.006, 21.802], [7.138, 9.786, 23.188], [10.638, 8.535, 21.602], [8.564, 2.341, 16.268], [6.938, 3.439, 19.554], [8.809, 7.37, 19.912], [1.885, 1.873, 22.093], [8.887, 1.875, 22.091], [3.634, 9.782, 23.188], [8.89, 3.24, 23.568], [3.766, 7.287, 17.852], [8.796, 2.272, 19.768], [3.634, 4.534, 23.193], [7.139, 0.756, 21.798], [8.637, 5.476, 16.11], [5.387, 5.682, 23.619], [8.889, 8.489, 23.559], [5.364, 6.083, 18.143], [3.635, 8.534, 21.601], [1.915, 4.596, 19.35], [10.656, 8.721, 15.571], [4.2, 5.045, 14.237], [7.213, 6.981, 14.734], [10.377, 3.672, 15.173], [1.681, 9.852, 18.957], [5.817, 5.616, 16.081], [8.545, 8.816, 14.912], [7.119, 0.273, 14.968], [1.79, 5.832, 17.2], [2.042, 10.236, 15.707], [4.116, 8.932, 15.407], [8.736, 2.465, 12.369], [2.493, 2.568, 15.931], [2.281, 1.281, 13.733]]}, "run_times": ["melt and quench of 2 cells with the learned potential PET-MAD, 64 runs (158 atoms): 2,806 to 4,915 s each on 4 vCPUs (AMD EPYC, Intel Xeon).", "r²SCAN relaxation, 125 runs (158 atoms): 82 to 870 s each on 16 vCPUs (AMD EPYC, Intel Xeon).", "HSE06 single point, 4 runs (158 atoms): 416 to 994 s each on 16 vCPUs (AMD EPYC, Intel Xeon)."]}